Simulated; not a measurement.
{"formula": "Ba2Ir3CuSn4", "space_group": "P-4m2", "property": "plasma frequency and Fermi velocity", "method": {"name": "r²SCAN", "program": "The DFT code and BoltzTraP2 26.3.1", "known_error": "In our tests on 28 metals, its plasma frequencies missed the measured ones by 13% in the median and were mostly too high, most of all in the magnets Fe and FeSn, at 1.7 and 2.6 times the measured."}, "notes": ["BoltzTraP2 interpolated the bands from 594 irreducible k-points. The sums over the Fermi surface are at 300 K, without spin–orbit coupling. The plasma frequency is Drude's, unscreened. All electrons are taken to have one mean free path λ, which isn't calculated. Correlations that make electrons heavier are left out."], "structure": {"cell": {"a": 4.693, "c": 10.664}, "sites": [["Ba", "2g", 0, 0.5, 0.2438], ["Ir", "1a", 0, 0, 0], ["Ir", "2g", 0, 0.5, 0.6265], ["Cu", "1b", 0.5, 0.5, 0], ["Sn", "1c", 0.5, 0.5, 0.5], ["Sn", "1d", 0, 0, 0.5], ["Sn", "2g", 0, 0.5, 0.8789]], "relaxed_in": "r²SCAN", "starting_structure": "a calculated one from the Alexandria database"}, "values": {"plasma_frequency_eV": 3.61, "rms_fermi_velocity_1e5_m_per_s": 4.14, "resistivity_times_mean_free_path_1e-16_ohm_m2": 16.7, "lowest_plasma_frequency_eV": 1.96, "highest_plasma_frequency_eV": 4.19, "resistivity_times_mean_free_path_along_best_axis_1e-16_ohm_m2": 12.5, "resistivity_times_mean_free_path_along_worst_axis_1e-16_ohm_m2": 51.0}, "ground_state": {"method": "r²SCAN", "program": "dft", "energy_above_hull_meV_per_atom": 62, "magnetic_order": "none"}, "notes_on_the_results": {"notes": ["The plasma frequency is 4.19 eV in the ab plane and 1.96 along c, with a root mean square of 3.61. On their own k-mesh, these sums have 0.68 states per eV and atom at the Fermi level.", "The resistivity times λ is 12.5 × 10⁻¹⁶ Ω m² in the ab plane and 51.0 along c, with a harmonic mean of 16.7."]}, "run_times": {"this_property": ["r²SCAN single point with band energies (10 atoms, 196 k-points, bands at 40 k-points): 35 s on 4 vCPUs (AMD EPYC).", "r²SCAN single point with band energies, 6 runs (10 atoms, 196 k-points): from 16 s (bands at 105 k-points) to 71 s (bands at 320 k-points) on 16 vCPUs (AMD EPYC), summing to 3.8 min.", "BoltzTraP2, band interpolation and Boltzmann transport, 4 runs (10 atoms, 8 bands): from 5 s (40 irreducible k-points) to 9 s (594 irreducible k-points) on 4 vCPUs (AMD EPYC), summing to 27 s.", "Together these used 65 vCPU-minutes."]}}